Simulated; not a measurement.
{"material": "amorphous SiO₂/largely crystalline HfO₂ with an oxide layer of 75% Lu and 25% V", "family": "dipole layers between amorphous silica and largely crystalline hafnia", "design": {"dopant": "Lu", "codopant": "V", "share": 25}, "added_cations_1e14_per_cm2": {"Lu": 5.44, "V": 1.81}, "method": "Learned potentials made this structure. NEP89 quenched the two films, and PET-MAD relaxed them, and then, with every mass set to 25 u, melted the middle of the stack at 5000 K, held it at 3200 K for 4.5 ps, cooled it to 1400 K in 9 ps and then to 100 K, and relaxed it. r²SCAN at 500 eV (PAW, Γ point, dipole correction) then relaxed it for up to 12 steps, towards 0.12 eV/Å. Atoms tagged 0 stayed where the potentials put them, and those tagged 2 moved as one body. The undoped stacks' and crystalline oxides' values were calculated beforehand in the DFT code, with the same PAW files. A threshold shift is the vacuum step of a blank, which is the same stack with a layer of HfO₂, less this stack's.", "check_against_measurements": "This method missed its check: for six elements, differences between mean shifts were 0.32 V off, where 0.25 was allowed and predicting no change gives 0.44. That supports a large change's direction, and not its size. The other quantities are unchecked. No measured shift was compared for Lu. No measured shift was compared for V.", "limits": "There is no silicon channel, gate metal or fixed charge, and the layer was put at the interface by hand. The potentials have no explicit long-range electrostatics. PET-MAD's energies favour large dipoles more than r²SCAN's do, so it probably exaggerates differences between layers. The slab's free faces can set its gap. The melt's height is fixed by an assumed volume for each oxide, which the added thickness mostly repeats.", "note": "This is one small glass. Its step scatters from glass to glass by 0.6 to 1.2 V, depending on the layer, so only the mean of many is a prediction. A state's shares are as the DFT code divides it among the atoms, and another division would give other shares.", "zero_of_the_shifts": "The blank only adds HfO₂ to HfO₂, which should shift nothing, yet its vacuum step lies 0.26 ± 0.05 V from that of the stack with no layer, for an unknown cause. So the zero of these shifts is unsure by about that much, and those from the blank were mostly more negative than the measured ones. This layer's mean shift is negative from the blank and positive from the stack with no layer, so the calculation doesn't show which way it moves a threshold.", "threshold_shift_of_all_cells_V": {"mean": -0.107, "standard_error": 0.081, "cells": 127, "mean_from_the_stack_with_no_layer": 0.166}, "r2SCAN": {"vacuum_step_hafnia_less_silica_eV": -1.346, "slab_gap_eV": 2.357, "highest_filled_state_shares": {"Si": 0.0, "O": 0.94, "Hf": 0.06, "Lu": 0.0, "V": 0.0}, "lowest_empty_state_shares": {"Si": 0.0, "O": 0.28, "Hf": 0.03, "Lu": 0.0, "V": 0.68}, "threshold_shift_V": -0.058, "largest_force_left_eV_per_angstrom": 0.111, "dopants": {"Lu": {"effective_coordination_number": 5.2, "oxygen_bond_angstrom": 2.21, "share_of_its_oxygens_on_Si": 0.38, "share_of_its_oxygens_on_Hf": 0.62}, "V": {"effective_coordination_number": 3.94, "oxygen_bond_angstrom": 1.727, "share_of_its_oxygens_on_Si": 0.0, "share_of_its_oxygens_on_Hf": 1.0}}, "Si_O_Si_bridges": 43, "oxygens_on_one_Si": 10, "O_O_bonds": 0}, "structure_from_the_learned_potentials": {"cell_angstrom": [10.5, 10.5, 29.0], "elements": "Si O Si O O Si Si O Si O O O O Si O Si O O O O Si O Si O O Si Si Si O O O O Si O O Si O O O Si O O O Si O Si O O O O O O O Si Si O O O O O O O Si Si Si O Si O O Si O O O Hf O O O Hf Hf O Hf O O O O O O O O O O Hf O O O Hf O O O Hf O O O O O Hf O O O Hf O Hf O Hf Hf O Hf O O O O O Hf Hf O Hf Hf O O O Hf O Hf Hf O O Hf O O O Hf O Hf Hf O O O O O Lu Lu Lu O O O O Lu O O Lu V O Lu O V O", "tags": "0000110001101111111110100001111010101101010011010100110011100000000011001221112122121221222111111121221122212212212212111222111122122112212221111111111111111111111111", "positions_angstrom": [[4.75, 7.036, 8.548], [2.42, 5.132, 5.802], [0.911, 1.338, 6.066], [9.968, 1.146, 5.298], [7.93, 0.794, 12.455], [7.23, 5.571, 9.18], [4.015, 5.354, 6.179], [6.361, 6.863, 8.758], [9.177, 10.267, 5.73], [1.255, 9.222, 9.585], [10.038, 7.421, 9.414], [8.077, 5.046, 7.9], [1.213, 1.216, 11.207], [4.217, 0.313, 10.834], [6.459, 4.37, 9.934], [0.515, 10.301, 10.644], [2.28, 3.718, 10.323], [10.035, 6.718, 12.019], [4.504, 0.687, 9.264], [4.14, 7.351, 9.973], [1.545, 4.75, 9.288], [4.184, 5.686, 7.788], [3.518, 7.92, 11.354], [8.884, 2.545, 8.012], [4.571, 6.675, 5.391], [6.017, 2.934, 6.154], [1.333, 4.062, 6.395], [6.801, 1.118, 11.37], [2.22, 7.06, 11.738], [8.708, 8.545, 13.725], [3.269, 9.541, 11.113], [9.097, 10.41, 7.37], [9.723, 6.267, 10.472], [2.568, 8.235, 5.41], [3.625, 1.675, 11.495], [8.727, 3.839, 7.039], [3.8, 2.776, 17.344], [7.025, 1.178, 9.719], [7.56, 3.459, 5.95], [10.151, 8.088, 12.952], [10.188, 4.301, 6.402], [5.628, 10.496, 11.557], [1.618, 2.688, 5.56], [0.97, 7.788, 8.763], [1.821, 6.362, 8.908], [7.854, 7.618, 14.94], [4.386, 8.223, 7.487], [7.977, 4.205, 12.313], [6.209, 0.022, 7.406], [9.831, 0.519, 9.753], [0.701, 8.116, 7.228], [10.209, 9.089, 5.21], [0.092, 4.929, 10.086], [2.244, 2.502, 11.442], [6.171, 10.5, 5.776], [0.667, 1.459, 7.666], [8.159, 6.103, 10.38], [6.109, 2.536, 11.764], [4.581, 7.838, 12.562], [5.818, 1.536, 5.315], [7.659, 10.104, 5.2], [1.819, 3.884, 7.917], [4.148, 8.184, 5.864], [5.887, 1.155, 8.516], [1.2, 8.951, 5.924], [4.926, 4.071, 5.762], [9.696, 1.158, 8.256], [5.078, 9.391, 5.275], [0.554, 7.432, 14.16], [6.557, 4.099, 11.558], [1.77, 10.483, 5.936], [5.759, 2.565, 7.725], [4.291, 5.199, 18.613], [4.349, 2.563, 23.375], [0.348, 9.567, 21.787], [6.851, 4.436, 20.113], [8.41, 6.109, 14.869], [5.463, 9.617, 19.716], [7.015, 7.813, 22.273], [1.796, 9.3, 18.109], [4.351, 6.062, 23.374], [3.206, 0.814, 23.797], [9.275, 9.914, 18.45], [5.648, 7.812, 23.745], [3.494, 7.756, 16.594], [0.351, 6.065, 21.787], [5.599, 9.566, 21.789], [9.002, 2.183, 18.846], [0.396, 4.313, 23.742], [8.125, 2.563, 21.984], [8.127, 6.064, 21.982], [0.377, 3.002, 15.855], [6.752, 7.804, 20.109], [6.714, 2.664, 17.829], [7.153, 6.068, 18.132], [5.718, 6.021, 19.635], [4.241, 1.765, 14.441], [1.143, 0.841, 19.978], [8.455, 4.314, 23.795], [0.265, 6.23, 19.628], [5.596, 2.564, 21.788], [3.207, 7.814, 23.796], [0.043, 9.389, 11.994], [9.786, 6.621, 17.876], [0.346, 2.562, 21.784], [9.6, 2.562, 23.372], [3.204, 4.314, 23.8], [1.617, 4.63, 16.31], [5.646, 4.312, 23.744], [9.603, 9.562, 23.375], [4.042, 0.347, 19.39], [9.6, 6.062, 23.372], [0.399, 0.814, 23.744], [8.021, 4.138, 18.413], [1.764, 4.314, 22.271], [2.877, 9.564, 21.985], [4.294, 7.64, 14.453], [5.599, 6.063, 21.787], [9.586, 4.519, 19.676], [1.542, 7.832, 20.183], [1.63, 4.324, 19.935], [8.457, 0.815, 23.799], [4.351, 9.564, 23.374], [7.014, 0.814, 22.274], [6.666, 9.42, 18.088], [0.326, 9.431, 19.688], [8.166, 7.933, 18.347], [6.895, 0.596, 20.049], [2.874, 2.564, 21.986], [2.878, 6.062, 21.985], [5.51, 2.173, 16.29], [5.647, 0.815, 23.746], [1.763, 0.813, 22.27], [2.651, 4.311, 18.026], [4.226, 7.89, 19.192], [8.126, 9.564, 21.991], [1.766, 7.813, 22.271], [9.422, 1.999, 14.856], [8.457, 7.811, 23.799], [0.398, 7.815, 23.743], [7.013, 4.313, 22.271], [1.156, 2.636, 17.921], [7.691, 0.735, 18.211], [0.184, 2.735, 19.708], [0.025, 4.446, 14.376], [6.25, 7.745, 14.812], [5.399, 4.928, 12.298], [3.398, 5.83, 14.227], [4.145, 0.308, 16.53], [10.386, 6.092, 15.92], [2.627, 0.928, 18.062], [8.315, 0.306, 14.4], [1.866, 6.37, 18.176], [1.753, 1.217, 15.647], [8.438, 8.308, 16.273], [2.249, 3.432, 12.804], [1.513, 5.591, 13.081], [7.036, 0.789, 16.069], [3.272, 9.476, 14.371], [4.338, 3.911, 13.662], [3.254, 0.521, 15.099], [9.492, 7.848, 19.968], [8.275, 4.01, 14.322], [9.309, 4.065, 16.707], [2.849, 7.838, 18.121], [6.108, 3.584, 15.034]]}, "structure_after_r2SCAN": {"cell_angstrom": [10.5, 10.5, 29.0], "elements": "Si O Si O O Si Si O Si O O O O Si O Si O O O O Si O Si O O Si Si Si O O O O Si O O Si O O O Si O O O Si O Si O O O O O O O Si Si O O O O O O O Si Si Si O Si O O Si O O O Hf O O O Hf Hf O Hf O O O O O O O O O O Hf O O O Hf O O O Hf O O O O O Hf O O O Hf O Hf O Hf Hf O Hf O O O O O Hf Hf O Hf Hf O O O Hf O Hf Hf O O Hf O O O Hf O Hf Hf O O O O O Lu Lu Lu O O O O Lu O O Lu V O Lu O V O", "tags": "0000110001101111111110100001111010101101010011010100110011100000000011001221112122121221222111111121221122212212212212111222111122122112212221111111111111111111111111", "positions_angstrom": [[4.75, 7.036, 8.548], [2.42, 5.132, 5.802], [0.911, 1.338, 6.066], [9.968, 1.146, 5.298], [7.993, 0.776, 12.383], [7.234, 5.579, 9.158], [4.015, 5.354, 6.179], [6.361, 6.863, 8.758], [9.177, 10.267, 5.73], [1.293, 9.23, 9.533], [10.019, 7.441, 9.375], [8.077, 5.046, 7.9], [1.268, 1.232, 11.158], [4.233, 0.375, 10.787], [6.548, 4.303, 9.863], [0.576, 10.312, 10.587], [2.177, 3.874, 10.431], [10.181, 6.644, 11.882], [4.503, 0.651, 9.21], [4.101, 7.412, 9.923], [1.484, 4.771, 9.247], [4.184, 5.686, 7.788], [3.566, 8.025, 11.309], [8.884, 2.545, 8.012], [4.571, 6.675, 5.391], [6.017, 2.934, 6.154], [1.333, 4.062, 6.395], [6.819, 1.152, 11.375], [2.281, 7.185, 11.737], [8.827, 8.441, 13.441], [3.26, 9.637, 11.1], [9.097, 10.41, 7.37], [9.696, 6.237, 10.38], [2.568, 8.235, 5.41], [3.688, 1.813, 11.318], [8.727, 3.839, 7.039], [4.046, 2.854, 17.024], [7.009, 1.216, 9.726], [7.56, 3.459, 5.95], [10.318, 8.023, 12.782], [10.188, 4.301, 6.402], [5.609, 10.588, 11.574], [1.618, 2.688, 5.56], [0.97, 7.788, 8.763], [1.815, 6.371, 8.936], [8.026, 7.582, 14.692], [4.386, 8.223, 7.487], [8.291, 4.06, 12.081], [6.209, 0.022, 7.406], [9.852, 0.522, 9.75], [0.701, 8.116, 7.228], [10.209, 9.089, 5.21], [-0.045, 4.891, 9.844], [2.253, 2.53, 11.421], [6.171, 10.5, 5.776], [0.667, 1.459, 7.666], [8.119, 6.155, 10.383], [6.187, 2.611, 11.814], [4.745, 7.918, 12.385], [5.818, 1.536, 5.315], [7.659, 10.104, 5.2], [1.819, 3.884, 7.917], [4.148, 8.184, 5.864], [5.887, 1.155, 8.516], [1.2, 8.951, 5.924], [4.926, 4.071, 5.762], [9.696, 1.158, 8.256], [5.078, 9.391, 5.275], [0.713, 7.424, 14.01], [6.809, 4.119, 11.47], [1.77, 10.483, 5.936], [5.759, 2.565, 7.725], [4.518, 5.34, 18.244], [4.634, 2.677, 23.007], [0.634, 9.681, 21.419], [7.102, 4.551, 19.754], [8.586, 6.079, 14.693], [5.712, 9.726, 19.368], [7.3, 7.927, 21.904], [2.064, 9.397, 17.75], [4.637, 6.176, 23.006], [3.491, 0.928, 23.429], [9.554, 10.013, 18.081], [5.933, 7.926, 23.377], [3.746, 7.793, 16.333], [0.636, 6.179, 21.419], [5.884, 9.68, 21.421], [9.263, 2.282, 18.548], [0.681, 4.427, 23.374], [8.41, 2.677, 21.616], [8.412, 6.178, 21.614], [0.676, 3.003, 15.503], [7.032, 7.903, 19.748], [6.978, 2.752, 17.513], [7.373, 6.17, 17.769], [5.97, 6.13, 19.265], [4.539, 1.679, 14.165], [1.428, 0.946, 19.617], [8.74, 4.428, 23.427], [0.505, 6.327, 19.287], [5.882, 2.679, 21.42], [3.492, 7.928, 23.428], [0.163, 9.394, 11.924], [9.952, 6.668, 17.579], [0.631, 2.676, 21.416], [9.886, 2.676, 23.004], [3.49, 4.428, 23.432], [1.873, 4.689, 15.937], [5.932, 4.426, 23.376], [9.888, 9.676, 23.007], [4.316, 0.483, 19.071], [9.885, 6.176, 23.004], [0.684, 0.928, 23.376], [8.282, 4.242, 18.074], [2.049, 4.428, 21.903], [3.162, 9.678, 21.617], [4.499, 7.559, 14.251], [5.884, 6.177, 21.419], [9.85, 4.615, 19.344], [1.835, 7.939, 19.799], [1.903, 4.427, 19.578], [8.742, 0.929, 23.431], [4.636, 9.678, 23.006], [7.299, 0.928, 21.906], [6.919, 9.534, 17.764], [0.601, 9.544, 19.323], [8.402, 8.045, 18.034], [7.165, 0.696, 19.717], [3.159, 2.678, 21.618], [3.163, 6.176, 21.617], [5.744, 2.181, 16.027], [5.932, 0.929, 23.378], [2.049, 0.927, 21.902], [2.902, 4.415, 17.662], [4.468, 7.996, 18.906], [8.411, 9.678, 21.623], [2.051, 7.928, 21.903], [9.677, 1.962, 14.641], [8.742, 7.925, 23.43], [0.683, 7.929, 23.375], [7.298, 4.428, 21.903], [1.408, 2.731, 17.568], [7.971, 0.846, 17.903], [0.452, 2.848, 19.357], [0.181, 4.447, 14.087], [6.427, 7.687, 14.608], [5.782, 5.061, 12.255], [3.657, 5.748, 13.974], [4.412, 0.304, 16.287], [10.599, 6.077, 15.679], [2.882, 1.034, 17.742], [8.593, 0.209, 14.261], [2.049, 6.459, 17.806], [2.022, 1.228, 15.383], [8.616, 8.421, 15.943], [2.356, 3.33, 12.844], [1.746, 5.534, 12.948], [7.295, 0.838, 15.813], [3.456, 9.427, 14.179], [4.629, 3.801, 13.37], [3.512, 0.477, 14.851], [9.774, 7.972, 19.627], [8.493, 3.961, 14.137], [9.574, 4.081, 16.403], [3.076, 7.915, 17.846], [6.316, 3.587, 14.786]]}, "run_times": ["melt and quench of 2 cells with the learned potential PET-MAD, 64 runs (166 atoms): 2,154 to 5,784 s each on 4 vCPUs (AMD EPYC, Intel Xeon).", "r²SCAN relaxation, 128 runs (166 atoms): 105 to 1,331 s each on 16 vCPUs (AMD EPYC, Intel Xeon).", "HSE06 single point, 4 runs (166 atoms): 448 to 877 s each on 16 vCPUs (AMD EPYC, Intel Xeon)."]}